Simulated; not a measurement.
{"formula": "Ag2CuMnO4", "space_group": "P2/m", "property": "magnetic ground state among collinear orders", "method": {"name": "r²SCAN+U (U = 3 eV on Cu and 1.7 eV on Mn)", "program": "dft", "known_error": "On oxides and halides with a U in our tests, it told rightly whether a magnet has a net moment or is an antiferromagnet in 158 of 184, missed measured ordered moments by 0.3 μB on average, and gave an order to 10 of 11 that really have none. Its competing phases and elements may have used one too. Put on one zero, their energies agreed within 0.13 meV per atom in nine of ten, but about one magnetic run in fifty ended in another state."}, "notes": ["The moments are spins alone, and a site's is that within a sphere whose radius is about 0.4 of its atom's shortest bond.", "A label such as O1 counts that element's sites, in the structure's order.", "In our tests on ten oxides and oxychlorides of divalent Cu, the gap in r²SCAN with a U missed measured ones by 0.4 eV on average, and was from 1.0 too narrow to 0.4 too wide.", "Where Cu is beyond divalent, the gap and the moments can be false: r²SCAN with a U gave both to LaCuO₃, whose films are paramagnetic metals (Wang et al., arXiv:2504.07369, 2025)."], "caution": "Some of these results are doubtful; see the notes after them.", "structure": {"cell": {"a": 5.126, "b": 2.988, "c": 6.476, "beta": 106.74}, "sites": [["Ag", "1a", 0, 0, 0], ["Ag", "1e", 0.5, 0.5, 0], ["Cu", "1f", 0, 0.5, 0.5], ["Mn", "1g", 0.5, 0, 0.5], ["O", "2m", 0.139, 0, 0.3284], ["O", "2n", 0.3942, 0.5, 0.6549]], "relaxed_in": "r²SCAN+U (U = 3 eV on Cu and 1.7 eV on Mn)", "starting_structure": "a calculated one from the Materials Project"}, "values": {"magnetic_order": "antiferromagnetic", "kind_of_order_is_decided_in_this_method": true, "net_moment_μB_per_formula_unit": 0.0, "site_moments_μB": {"Cu": [0.72, -0.72], "Mn": [2.64, -2.64], "O1": [0.07, -0.07]}, "list_of_orders": [{"order": "the ground state's order (spins opposed in none of the Cu–Mn pairs at 2.97 Å, none of the Cu–Cu pairs at 5.13 Å and all of the Cu–Mn pairs at 6.42 Å)", "energy_meV_per_magnetic_atom": -1.3}, {"order": "parallel spins", "energy_meV_per_magnetic_atom": 0}, {"order": "spins opposed in 1/4 of the Cu–Mn pairs at 2.97 Å, half of the Cu–Cu pairs at 5.13 Å and 1/4 of the Cu–Mn pairs at 6.42 Å", "energy_meV_per_magnetic_atom": 4.7}, {"order": "Cu opposed to Mn (spins opposed in all of the Cu–Mn pairs at 2.97 Å, none of the Cu–Cu pairs at 5.13 Å and all of the Cu–Mn pairs at 6.42 Å)", "energy_meV_per_magnetic_atom": 10.9}]}, "ground_state": {"method": "r²SCAN+U", "program": "dft", "energy_above_hull_meV_per_atom": 51}, "notes_on_the_results": {"notes": ["By their coarse meshes of k-points, the list's energies can be several meV off.", "Started from a learned potential's guess instead, DFT relaxes the crystal into another form, with space group P2/m and 11.99 Å³ per atom, which is 47 meV per atom lower. That form is antiferromagnetic, with moments of up to 2.68 μB within atomic spheres.", "The crystal lies 51 meV per atom above another structure of this formula, one from our own calculations in space group C2/m.", "Spins are parallel out to 5.98 Å, and opposed in all of the Cu–Mn pairs at 6.42 Å and in all of the Cu–Cu pairs at 6.48 Å. The spins form alternating (001) layers, 6.2 Å apart.", "This is the lowest state found from 20 collinear starts. The list's distances and energies, per Cu or Mn atom, are from rougher runs with fewer k-points, on the structure relaxed from parallel spins. With the full k-points, and relaxed only where that promised a gain, this state lies 1.2 meV per Cu or Mn atom below parallel spins. Relaxing this order promised next to no gain, so its structure is the one to which the parallel start relaxed. The list leaves out further states, from +15.2 up.", "The electrons with a U may settle in several states, and this is the lowest that a search found in this cell."]}}